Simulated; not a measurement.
{"title": "A matched pair for the selective deposition of Mo: MoCl₅, with Hacac as the inhibitor, on TiN(100) and on Al₂O₃", "precursor": "MoCl₅ [molybdenum pentachloride]", "inhibitor": "Hacac [acetylacetone (enol)]", "co-reactant": "H₂ [hydrogen]", "series": ["Selective deposition: each precursor, after Hacac [acetylacetone (enol)], on two surfaces. The first is bare TiN(100), and the second is amorphous Al₂O₃ with 7.2 OH per nm²", "Selective deposition: MoCl₅ [molybdenum pentachloride], after each inhibitor, on two surfaces. The first is bare TiN(100), and the second is amorphous Al₂O₃ with 7.2 OH per nm²"], "method": "Plane-wave PAW DFT, on periodic slabs. Learned potentials quenched any glass and proposed the poses and paths, and r²SCAN+rVV10 refined the lowest, so it gives the structures, bond lengths and charges. The other functionals' energies are single points on those structures, with hybrids only where the slab has a gap. A lower pose or path may exist, and only a few sorts of first reaction were searched. On a layer those were up to three sorts at what is left of the surface, and one attack on the inhibitor.", "known_errors": "Such calculations failed our test of whether they predict a measured selectivity. A kinetic rule, which we fixed beforehand, turned their energies into a call of growth on one surface, on the other, or with no selectivity. It was right for 22 of 50 published cases (44%), where always saying “no selectivity” is right for 25. Of the 25 selective cases it got 6 and had 3 backwards, and it called 9 of the other 25 selective. Where all the functionals agreed it was right for 19 of 38. On 24 further cases it got 11, as does that same guess. This tests the slabs, the energies and that rule together, and says nothing of any one energy's accuracy. The simpler comparisons of rates that are given here weren't tested themselves, and neither they nor the methods' agreement should be read as a forecast of whether or where a film grows. Each surface is one small, ideal patch, which is taken to stay as it is. A rate is that of the most reactive site that was found, however scarce, so a face with few such sites can seem as reactive as one with many. Steps, grain boundaries, dirt, later reactions, the precursor's decomposition in the gas and the growth of nuclei are left out, so a ratio of first steps' rates isn't a film's selectivity. This method's transition states missed our check against measurements: r²SCAN+rVV10 put 18 of 19, mostly of small molecules on silicon and metals, lower against the gas than experiments do, and was off by 0.38 eV on average (76% of their mean size, or 3.7 decades in a rate at 250 °C), and rev-vdW-DF2 by 0.30 eV (59%). A second check judged r²SCAN+rVV10's mean errors by pass marks that we fixed beforehand. Its measurements are mostly of small molecules, and its desorptions mostly of weakly bound ones, near 200 K. The 55 free-energy barriers to desorption from metals were 22% off, mostly too high, which passes, but is no better than guessing one value for all (rev-vdW-DF2 was 30% off, mostly too low, and misses). Without Au and Ag r²SCAN+rVV10's error is 32%, which would miss. The 31 on bare oxides and graphite were 18% off, which passes (rev-vdW-DF2 was 29% off, and misses). The 20 prefactors of desorption were 1.5 decades off, mostly too high, which only just passes, but is no better than guessing one value for all. The 16 free-energy barriers to a first reaction on metals were 26% off, mostly too low, which misses (rev-vdW-DF2 was 26% off, mostly too low, and misses). The 14 free-energy barriers to a layer's decomposition on metals were 51% off, mostly too high, which misses, and is no better than guessing one value for all (rev-vdW-DF2 was 50% off, and misses). The worst was four times too high, in a perfect layer that left its fragments no free site, and 3 more layers gave no value. The 10 chances that a precursor reacts at a collision were 4.2 decades off, too high in 8, which misses, and is no better than guessing one value for all (rev-vdW-DF2 was 4.0 decades off, too high in 8, and misses). About half of those references are our estimates from the dose that saturates a face, whereas the calculation is for its best site. The 12 chances that H₂ or CH₄ reacts at a collision with a metal were 1.6 decades off, too high in 12, which passes (rev-vdW-DF2 was 1.0 decades off, too high in 10, and passes). The 43 full layers' densities were 27% off, which misses. On metals the outcome was right for 42 of 43 molecules that react on heating, and 18 of 27 that leave whole, which misses. Another 5 of its slowest cases hadn't ended. No rate was checked for a precursor of Mo, Ru or Hf, on a native oxide, or for any precursor on a layer. The Al₂O₃ slab isn't in its lowest form. The values here count from the slab as it was prepared, unless they say otherwise.", "definitions": "Energies are electronic ones, in eV, with no zero-point term. A binding energy, a top and a reaction energy count from the surface and the molecule apart, and are negative where they lie lower. A reaction's top is its highest saddle, or what stands in for one, and its products may lie higher still. Its barrier is that top above the whole molecule's bound state, as it's given. No barrier was searched between that state and the gas or a path's start, so the desorption barrier is taken as the binding's size. A reaction's values are those of the site where its path was followed, and its product may lie lower at another. A table of the fastest reaction's rates takes each method's own fastest at each temperature. But on a layer each reaction's way in from the gas was followed too, and gives the top where it's the harder step. A layer's loss counts from the intact layer, with any co-reactant apart. It's that of one of the better-held molecules, so a weaker one may go sooner, and the last ones later. A method that has no value for it is given r²SCAN+rVV10's in the fates. Those and the uptakes are a freshly dosed layer's, before any co-reactant. A star marks what is bound to the surface, and ·H a molecule or ligand that has taken up a hydrogen.", "rates": {"about": "Rates are by transition-state theory, from each named method's energies on r²SCAN+rVV10's structures, with a value for each temperature. The spread is the range of the methods' logarithms. rev-vdW-DF2 and optB88-vdW are close kin, so their agreement shows little. Gases are ideal, with their translation, rigid rotation, symmetry number and spin. Calculated vibrations are r²SCAN+rVV10's harmonic ones, of the whole molecule and of the surface's light atoms that it engages. A small imaginary one counts as real, and any under 50 cm⁻¹ is raised to that. Vibrations from the clean face are r²SCAN+rVV10's harmonic ones for the same sort of state without the inhibitor, so they leave out any entropy that crowding takes. Estimated vibrations come from a rule of ours, which turns a gas's rigid motions into soft vibrations and is fitted to calculated ones, so their prefactors are only typical ones. On 919 calculated states, most of them outside that fit, it misses the free energy's thermal part by 12% on average (about 13-fold in a rate at 280 °C), and by far more with bulky ligands, so it's shifted to match a like calculated state where there is one. Every site is taken to cover 0.2 nm², to match the calculated one, to ignore its neighbours and to trap each molecule that strikes it while it's empty. Desorption follows from that by detailed balance. “At once” marks a constant over kT/h, about 10¹³ s⁻¹, where this theory fails and no spread is given. A reaction's rate is how fast an unreacted site is converted for good, if that were its only reaction. A product can fall back until its by-product leaves, or until a further step uses it up, which is assumed to take a second. Only the time that a site spends unreacted is counted, so a rate can exceed that step's. A layer's group that leaves as a molecule counts as lost only once it's in the gas. An H atom that splits off an arriving molecule on a metal is assumed not to return. The rate includes the wait for a molecule, so it can't exceed the collisions, and methods that all reach that limit may still differ on the barrier. Tunnelling, other conformers and a weakly bound molecule's free gliding are left out, so the spread isn't the whole error. These are single steps on an ideal face, and not rates of growth.", "celsius": [250, 400, 550], "pressures_Pa": {"precursor": 10, "inhibitor": 100, "co-reactant": 100}}, "surfaces": {"TiN(100)": {"is": "bare TiN(100)", "work_function_eV": {"r²SCAN+rVV10": 2.79}}, "Al₂O₃": {"is": "amorphous Al₂O₃ with 7.2 OH per nm²", "note": "This is one patch of 1.1 nm² of one glass, whose sites differ from each other and from other patches'.", "its_form_here": "These are the values of another form of the surface, 0.15 eV below the prepared one in r²SCAN+rVV10, to which it relaxed once a molecule was taken off.", "slab's_band_edges_from_the_vacuum_eV": {"r²SCAN+rVV10": {"highest_filled": -6.02, "lowest_empty": -1.62}, "HSE06-D3(BJ)": {"highest_filled": -6.81, "lowest_empty": -1.44}}}}, "precursor_on_the_clean_surfaces": {"TiN(100)": {"cell": "1.16 nm², 104 atoms before the gas, 3×3 k-points and 510 eV", "whole_molecule": {"held_by": "4 bonds between its Cl and the face's Ti and 1 bond between its Mo and the face's N", "shortest_distances_Å": {"its Cl to the face's Ti": 2.42, "its Mo to the face's N": 2.23}, "its_most_stretched_bond": "Mo–Cl, by 10%", "bader_charge_of_the_bound_molecule_e": -1.43, "binding_energy_eV": {"r²SCAN+rVV10": -6.57, "rev-vdW-DF2": -5.69, "optB88-vdW": -5.89, "spread": "0.88 eV (13%)"}, "vibrations": "calculated", "desorption": {"log10_prefactor_per_second_at_400_C": 18.9, "log10_rate_constant_per_second": {"r²SCAN+rVV10": [-43.1, -29.3, -20.5], "rev-vdW-DF2": [-34.6, -22.7, -15.1], "optB88-vdW": [-36.6, -24.2, -16.4], "spread": [8.5, 6.6]}}}, "fastest_reaction_by_r²SCAN+rVV10_at_400_C": {"equation": "MoCl₅ → MoCl₄* + Cl*", "doubts": ["Some of these results are doubtful; see the notes after them."], "sort": "scission of its Mo–Cl bond", "lengths_at_its_top_Å": {"Mo–Cl, parting": 3.46}, "bader_charge_of_the_gas's_atoms_at_its_end_e": -1.78, "reaction_energy_eV": {"r²SCAN+rVV10": -6.79, "rev-vdW-DF2": -5.97, "optB88-vdW": -6.19, "spread": "0.82 eV (12%)"}, "vibrations": "calculated", "log10_prefactor_per_second_at_400_C": 12.8, "notes_on_the_results": {"doubts": ["By r²SCAN+rVV10 at 400 °C its product mostly falls back, so its rate rests on the assumed further step, and would be higher if that is quicker."]}}}}, "inhibitor_on_the_clean_surfaces": {"TiN(100)": {"cell": "1.16 nm², 104 atoms before the gas, 3×3 k-points and 540 eV", "whole_molecule": {"held_by": "2 bonds between its O and the face's Ti and 1 bond between its C and the face's Ti", "shortest_distances_Å": {"its O to the face's Ti": 1.99, "its C to the face's Ti": 2.27}, "its_most_stretched_bond": "C–O, by 14%", "bader_charge_of_the_bound_molecule_e": -1.17, "binding_energy_eV": {"r²SCAN+rVV10": -2.19, "rev-vdW-DF2": -1.7, "optB88-vdW": -1.95, "spread": "0.49 eV (22%)"}, "vibrations": "calculated", "desorption": {"log10_prefactor_per_second_at_400_C": 19.6, "log10_rate_constant_per_second": {"r²SCAN+rVV10": [-0.6, 4.0, 6.8], "rev-vdW-DF2": [4.1, 7.6, 9.7], "optB88-vdW": [1.8, 5.8, 8.3], "spread": [4.7, 3.6, 2.9]}}}, "fastest_reaction_by_r²SCAN+rVV10_at_400_C": {"equation": "Hacac → acac* + H*, by O–H scission, with the H going to the face's N", "doubts": ["Some of these results are doubtful; see the notes after them."], "sort": "scission of its O–H bond at the face's N", "lengths_at_its_top_Å": {"O–H, parting": 1.14, "H–N, forming": 1.37}, "bader_charge_of_the_gas's_atoms_at_its_end_e": -0.5, "vibrations": "calculated", "log10_prefactor_per_second_at_400_C": 14.4, "notes_on_the_results": {"doubts": ["By r²SCAN+rVV10 at 400 °C its H could return within a second, so its rate holds only if that H is carried off."]}}, "other_reactions": [{"equation": "Hacac → C₅H₇O₂* + H*, by C–H scission, with the H going to the face's N", "notes_on_the_results": {"doubts": ["At 400 °C its product mostly falls back."]}}]}, "Al₂O₃": {"cell": "1.11 nm², 111 atoms before the gas, 1×1 k-points and 540 eV", "whole_molecule": {"held_by": "1 bond between its O and the face's Al and 1 hydrogen bond between its O and the face's H", "shortest_distances_Å": {"its O to the face's Al": 1.96, "its O to the face's H": 1.96}, "bader_charge_of_the_bound_molecule_e": -0.01, "binding_energy_eV": {"r²SCAN+rVV10": -1.44, "rev-vdW-DF2": -1.28, "optB88-vdW": -1.52, "HSE06-D3(BJ)": -1.39, "ωB97M-V": -1.5, "spread": "0.24 eV (17%)"}, "vibrations": "calculated", "desorption": {"log10_prefactor_per_second_at_400_C": 18.6, "log10_rate_constant_per_second": {"r²SCAN+rVV10": [6.1, 8.9, 10.7], "rev-vdW-DF2": [7.7, 10.1, 11.7], "optB88-vdW": [8.3, 10.2], "HSE06-D3(BJ)": [6.6, 9.3, 11.0], "ωB97M-V": [5.6, 8.5, 10.3]}}}, "fastest_reaction_by_r²SCAN+rVV10_at_400_C": {"equation": "OH* + Hacac → acac* + H₂O", "sort": "condensation of its O–H with the face's O–H group", "lengths_at_its_top_Å": {"O–H, parting": 1.65, "H–O, forming": 0.99, "Al–O, forming": 2.44}, "reaction_energy_with_the_by_product_in_the_gas_eV": {"r²SCAN+rVV10": -0.27, "rev-vdW-DF2": -0.13, "optB88-vdW": -0.3, "HSE06-D3(BJ)": -0.29, "ωB97M-V": -0.36, "spread": "0.23 eV (85%)"}, "the_same_with_the_product_settled_to_a_lower_form_which_the_rates_do_not_use_eV": {"r²SCAN+rVV10": -0.67, "rev-vdW-DF2": -0.56, "optB88-vdW": -0.74, "HSE06-D3(BJ)": -0.71, "ωB97M-V": -0.78, "spread": "0.22 eV (33%)"}, "desorption_barrier_of_the_by_product_eV": {"r²SCAN+rVV10": 0.91, "rev-vdW-DF2": 0.77, "optB88-vdW": 0.84, "HSE06-D3(BJ)": 0.76, "ωB97M-V": 0.88, "spread": "0.15 eV (16%)"}, "vibrations": "calculated", "log10_prefactor_per_second_at_400_C": 13.1}, "other_reactions": [{"equation": "Hacac → acac* + H*, by O–H scission", "doubts": ["Some of these results are doubtful; see the notes after them."], "notes_on_the_results": {"doubts": ["At 400 °C its product mostly falls back.", "Another proposed path, which might be lower, came to nothing in DFT.", "Its reaction energy is that of a lower form of the product, to which no way was calculated."]}}]}}, "inhibitor_layers": {"TiN(100)": {"form": "a layer of C₅H₇O₂ from Hacac, held by O–Ti bonds (Hacac → C₅H₇O₂* + ½ H₂)", "doubts": ["Some of these results are doubtful; see the notes after them."], "molecules_in_the_cell": 6, "molecules_per_nm2": 3.4, "height_Å": 5.0, "bonds_to_the_face": {"O–Ti": {"for_each_molecule": 2.0, "mean_Å": 1.98}}, "share_of_the_face_hidden_from_above": 0.95, "widest_opening_from_above_Å": 0.7, "widest_opening_with_one_missing_Å": 2.2, "energy_of_adding_the_first_eV": {"r²SCAN+rVV10": -2.22, "rev-vdW-DF2": -1.87, "optB88-vdW": -2.12, "spread": "0.35 eV (16%)"}, "loss_by_H₂": {"equation": "C₅H₇O₂* + H₂ → Hacac + H*", "reaction_energy_with_the_by_product_in_the_gas_eV": {"r²SCAN+rVV10": 2.23, "rev-vdW-DF2": 1.91, "optB88-vdW": 2.25, "spread": "0.34 eV (15%)"}, "vibrations": "calculated", "log10_rate_per_molecule_per_second": {"r²SCAN+rVV10": [-11.6, -6.8, -4.0], "rev-vdW-DF2": [-9.2, -6.4, -4.7], "optB88-vdW": [-11.8, -7.1, -4.7], "spread": [2.6, 0.7, 0.7]}}, "notes_on_the_results": {"doubts": ["The program warned of the cell with 3 molecules (density in vacuum).", "The program warned of the cell with 4 molecules (density in vacuum).", "The program warned of the cell with 5 molecules (density in vacuum).", "The program warned of the cell with 7 molecules (density in vacuum).", "The program warned of the layer with a hole (density in vacuum)."]}}, "Al₂O₃": {"form": "a layer of C₅H₇O₂ from Hacac, held by O–Al bonds, in place of some of the face's OH (Hacac + OH* → C₅H₇O₂* + H₂O)", "molecules_in_the_cell": 4, "molecules_per_nm2": 3.6, "height_Å": 4.0, "bonds_to_the_face": {"O–Al": {"for_each_molecule": 2.0, "mean_Å": 1.92}}, "hydrogen_bonds": {"the face's O–H to its O": {"for_each_molecule": 0.5, "mean_Å": 2.01}}, "share_of_the_face_hidden_from_above": 0.92, "widest_opening_from_above_Å": 2.2, "widest_opening_with_one_missing_Å": 2.4, "face's_protons_left_in_the_cell": {"O–H": 4}, "energy_of_adding_the_first_eV": {"r²SCAN+rVV10": -0.67, "rev-vdW-DF2": -0.56, "optB88-vdW": -0.74, "HSE06-D3(BJ)": -0.71, "ωB97M-V": -0.78, "spread": "0.22 eV (33%)"}, "loss_by_heat": {"equation": "C₅H₇O₂* + H* → Hacac", "doubts": ["Some of these results are doubtful; see the notes after them."], "reaction_energy_with_the_by_product_in_the_gas_eV": {"r²SCAN+rVV10": 1.17, "rev-vdW-DF2": 1.03, "optB88-vdW": 1.34, "HSE06-D3(BJ)": 0.94, "ωB97M-V": 1.32, "spread": "0.40 eV (34%)"}, "vibrations": "calculated", "log10_rate_per_molecule_per_second": {"r²SCAN+rVV10": [3.4, 5.6, 7.0], "rev-vdW-DF2": [2.9, 5.2, 6.7], "optB88-vdW": [2.8, 5.2, 6.7], "HSE06-D3(BJ)": [4.0, 6.1, 7.4], "ωB97M-V": [2.9, 5.2, 6.7], "spread": [1.2, 0.9, 0.7]}, "notes_on_the_results": {"doubts": ["The layer is crowded, in that its weakest molecule gains 0.7 eV less than a lone one in r²SCAN+rVV10. Any one molecule's loss can relieve that, so a fast loss may only thin the layer."]}}, "loss_by_H₂": {"equation": "C₅H₇O₂* + H₂ → Hacac + H*", "doubts": ["Some of these results are doubtful; see the notes after them."], "reaction_energy_with_the_by_product_in_the_gas_eV": {"r²SCAN+rVV10": 2.18, "rev-vdW-DF2": 1.85, "optB88-vdW": 2.22, "HSE06-D3(BJ)": 1.83, "ωB97M-V": 2.35, "spread": "0.52 eV (24%)"}, "vibrations": "calculated", "log10_rate_per_molecule_per_second": {"r²SCAN+rVV10": [-13.4, -9.6, -7.2], "rev-vdW-DF2": [-13.2, -9.5, -7.1], "optB88-vdW": [-13.5, -9.7], "HSE06-D3(BJ)": [-12.9, -9.2, -6.9], "ωB97M-V": [-13.3, -9.5, -7.1]}, "notes_on_the_results": {"doubts": ["The layer is crowded, in that its weakest molecule gains 0.7 eV less than a lone one in r²SCAN+rVV10. Any one molecule's loss can relieve that, so a fast loss may only thin the layer."]}}}}, "precursor_on_a_full_layer": {"TiN(100)": {"cell": "1.78 nm², with 244 atoms in the slab and its layer, 2×2 k-points and a cutoff of 540 eV", "doubts": ["Some of these results are doubtful; see the notes after them."], "whole_molecule": {"held_by": "the charge that it has traded with the surface, with no bond or hydrogen bond, going by distances", "shortest_distances_Å": {"its Cl to an inhibitor's H": 2.6}, "height_of_its_Mo_above_the_undisturbed_layer's_highest_heavy_atom_Å": 3.1, "bader_charge_of_the_bound_molecule_e": -0.91, "binding_energy_eV": {"r²SCAN+rVV10": -2.45, "rev-vdW-DF2": -1.88, "optB88-vdW": -2.14, "spread": "0.57 eV (23%)"}, "vibrations": "estimated", "desorption": {"log10_prefactor_per_second_at_400_C": 16.8, "log10_rate_constant_per_second": {"r²SCAN+rVV10": [-0.4, 2.7], "rev-vdW-DF2": [0.1, 3.8, 6.2], "optB88-vdW": [-2.4, 1.9]}}}, "fastest_reaction_by_r²SCAN+rVV10_at_400_C": {"equation": "MoCl₅ → MoCl₄* + Cl*", "doubts": ["Some of these results are doubtful; see the notes after them."], "sort": "scission of its Mo–Cl bond", "lengths_at_its_top_Å": {"Mo–Cl, parting": 2.77}, "reaction_energy_eV": {"r²SCAN+rVV10": -2.18, "rev-vdW-DF2": -1.46, "optB88-vdW": -1.79, "spread": "0.72 eV (33%)"}, "vibrations": "from the clean face and estimated", "log10_prefactor_per_second_at_400_C": 10.8, "notes_on_the_results": {"doubts": ["By r²SCAN+rVV10 at 400 °C its product mostly falls back, so its rate rests on the assumed further step, and would be higher if that is quicker.", "Its product has a MoCl₄ with no bond to the face or the layer. Whether that would stay wasn't calculated."]}}, "note_on_the_rates": "They take the molecule to wait as the bound ion, whose coverage isn't known. An empty site's rate, which is an upper limit, has a log10 of 0.5 at 400 °C in r²SCAN+rVV10.", "notes_on_the_results": {"doubts": ["The bound precursor is partly or wholly an ion, with no bond to the face or the layer. Such ions repel, so this binding holds only for about one to a cell, and doesn't show that they would fill the sites. No hybrid checked that transfer of charge, which semilocal functionals tend to overstate."]}}}, "precursor_on_a_layer_with_one_molecule_missing": {"TiN(100)": {"cell": "1.78 nm², with 230 atoms in the slab and its layer, 2×2 k-points and a cutoff of 540 eV", "not_searched": ["No further reaction was searched, since in the learned potential the precursor reacts freely with the face itself."], "whole_molecule": {"held_by": "bonding of its Cl to the face's Ti", "shortest_distances_Å": {"its Cl to the face's Ti": 2.45}, "height_of_its_Mo_above_the_undisturbed_layer's_highest_heavy_atom_Å": -0.3, "bader_charge_of_the_bound_molecule_e": -1.52, "binding_energy_eV": {"r²SCAN+rVV10": -3.8, "rev-vdW-DF2": -2.55, "optB88-vdW": -2.95, "spread": "1.25 eV (33%)"}, "vibrations": "estimated", "desorption": {"log10_prefactor_per_second_at_400_C": 19.3, "log10_rate_constant_per_second": {"r²SCAN+rVV10": [-16.5, -8.5, -3.4], "rev-vdW-DF2": [-4.4, 0.9, 4.2], "optB88-vdW": [-8.4, -2.2, 1.7], "spread": [12.1, 9.4, 7.6]}}}, "fastest_reaction_by_r²SCAN+rVV10_at_400_C": {"equation": "MoCl₅ → MoCl₄* + Cl*", "doubts": ["Some of these results are doubtful; see the notes after them."], "sort": "scission of its Mo–Cl bond", "lengths_at_its_top_Å": {"Mo–Cl, parting": 2.47}, "reaction_energy_eV": {"r²SCAN+rVV10": -5.31, "rev-vdW-DF2": -4.43, "optB88-vdW": -4.74, "spread": "0.88 eV (17%)"}, "vibrations": "from the clean face and estimated", "log10_prefactor_per_second_at_400_C": 13.2, "notes_on_the_results": {"doubts": ["Its saddle wasn't followed down to the reactants and the products."]}}}, "Al₂O₃": {"note": "These take the layer as given, though r²SCAN+rVV10 doesn't show it to stay at 250 or 400 or 550 °C.", "cell": "1.11 nm², with 147 atoms in the slab and its layer, 1×1 k-points and a cutoff of 540 eV", "not_searched": ["The products of scission of its Mo–Cl bond didn't keep their bonds as DFT relaxed them."], "whole_molecule": {"held_by": "no bond or hydrogen bond, going by distances", "shortest_distances_Å": {"its Cl to an inhibitor's H": 2.77}, "height_of_its_Mo_above_the_undisturbed_layer's_highest_heavy_atom_Å": 0.2, "bader_charge_of_the_bound_molecule_e": -0.25, "binding_energy_eV": {"r²SCAN+rVV10": -0.75, "rev-vdW-DF2": -0.62, "optB88-vdW": -0.92, "HSE06-D3(BJ)": -0.74, "spread": "0.30 eV (40%)"}, "vibrations": "estimated", "desorption": {"log10_prefactor_per_second_at_400_C": 16.5, "log10_rate_constant_per_second": {"r²SCAN+rVV10": [10.7, 12.0, 12.8], "rev-vdW-DF2": [11.9, 13.0, "at once"], "optB88-vdW": [9.0, 10.7, 11.8], "HSE06-D3(BJ)": [10.8, 12.1, 12.9], "spread": [2.9, 2.3, null]}}}, "other_reactions": [{"equation": "[C₅H₇O₂]* + MoCl₅ → Cl* + [C₅H₇O₂]MoCl₄*, where the inhibitor's group is in square brackets", "doubts": ["Some of these results are doubtful; see the notes after them."], "notes_on_the_results": {"doubts": ["At 400 °C its product mostly falls back.", "Its saddle wasn't followed down to the reactants and the products.", "Other bonds changed too, or an inhibitor was pushed up, and the energies include that."]}}], "notes_on_the_results": {"doubts": ["The precursor binds less strongly here than on the full layer. That layer's pose was tried here too, less the missing molecule, and did worse than there."]}}}, "comparison": {"about": "These are calculated steps on ideal slabs, and no forecast of whether or where a film grows, even where the methods agree. A rule that we built on such steps called 22 of 50 published cases of selective deposition rightly (44%), where always saying “no selectivity” gets 25. What follows comes from the same states as the rates above. The precursor's uptake is how often an empty site gains it for at least a second. Where the bound molecule stays that long, every collision is assumed to count, less any that a calculated saddle before that state turns back. Otherwise it's the collisions times the chance of its likeliest reaction that leaves its central atom there. It has a range where a product can fall back or carry that atom off, or where the whole molecule, if it ignored its neighbours, would fill most sites but leaves within a second, as the further step that uses that state up takes a second or no time. Where r²SCAN+rVV10 has a by-product leave within that second, its calculated exit is the further step, and gives no range. By our own criterion the inhibitor stays where a lone molecule takes the layer's form within 100 s at 100 Pa, and then can't return to the gas within a second. A form that loses an H to a metal, or an acidic one to a bare metallic nitride's N or a metal's adsorbed O (whose hop to the metal is assumed), stays instead unless it's over 0.2 eV uphill in free energy, with that H adsorbed or gone as H₂ at 0.1 Pa, and always where we lack the H's energy. The layer is then taken to be complete, unless heat removes one of its molecules, or takes one over the top of a scission on a metal (other than a β hydrogen's), within a second, which may only thin it, and the precursor then has no rate. Nor has it where a form that wouldn't last crosses such a top, or loses one of two fragments other than H, sooner than it returns to the gas. Otherwise, where no form stays the surface is taken to be clean, though a few molecules may still break there, and where only another form does, whose layer wasn't calculated, the precursor has no rate. A layer is full by our own cut-off on what a further molecule gains, and a missing molecule's site is as it was before the inhibitor came. Further bonds, cross-links and reactions of a molecule's leftover ligands are left out, and only a few sorts of loss were searched. A form that has given off a by-product is assumed not to return, though on a hydroxylated oxide it might, by taking a neighbouring OH's proton.", "the_inhibitor's_fate": {"TiN(100)": {"note": "These leave out its decomposition, which has no calculated rate.", "r²SCAN+rVV10": ["stays unless it decomposes", "stays unless it decomposes", "stays unless it decomposes"], "rev-vdW-DF2": ["stays unless it decomposes", "stays unless it decomposes", "stays unless it decomposes"], "optB88-vdW": ["stays unless it decomposes", "stays unless it decomposes", "stays unless it decomposes"]}, "Al₂O₃": {"r²SCAN+rVV10": ["thins or decomposes", "thins or decomposes", "thins or decomposes"], "rev-vdW-DF2": ["thins or decomposes", "thins or decomposes", "thins or decomposes"], "optB88-vdW": ["thins or decomposes", "thins or decomposes", "thins or decomposes"], "HSE06-D3(BJ)": ["thins or decomposes", "thins or decomposes", "thins or decomposes"], "ωB97M-V": ["thins or decomposes", "thins or decomposes", "thins or decomposes"]}}, "log10_of_the_precursor's_uptake_on_TiN(100)_over_that_on_Al₂O₃": {"without the inhibitor": {"r²SCAN+rVV10": [0.0, 0.0, 0.0], "rev-vdW-DF2": [0.0, 0.0, 0.0], "optB88-vdW": [0.0, 0.0, 0.0], "spread": [0.0, 0.0, 0.0]}}, "at_400_C": {"the inhibitor": "By r²SCAN+rVV10, on TiN(100) the inhibitor stays unless it decomposes, and on Al₂O₃ it thins or decomposes. On TiN(100) the layer's form lasts only if the H that it loses is carried off. On TiN(100) no rate is given for the layer's loss by heat. On Al₂O₃ heat removes a better-held molecule of the layer in about 10^-6 s (C₅H₇O₂* + H* → Hacac, +1.2 eV). What that leaves can differ from the calculated gap.", "without the inhibitor": "By r²SCAN+rVV10, on TiN(100) the precursor binds by 6.6 eV and stays, and is assumed to be taken up at every collision, which is an upper limit, as any barrier on its way in is left out. On Al₂O₃ the precursor is taken up by reacting (O–H* + MoCl₅ → O–MoCl₄* + HCl), at about 10^4 s⁻¹. On Al₂O₃ part of that reaction's way has no calculated top, so the rate may be too high. Its calculated uptake is within tenfold on the two by all 3 methods. It's over 1 s⁻¹ on both by all 3 methods."}}, "run_times": {"about": "Measured hours of all the calculations that this pair draws on, most of which other records share. A card is a GPU.", "programs": ["dft", "dft", "PET-MAD-S 1.6.0", "simple-dftd3 1.7"], "r²SCAN+rVV10": {"core_hours": 1904.42}, "rev-vdW-DF2": {"core_hours": 164.35}, "optB88-vdW": {"core_hours": 149.06}, "HSE06-D3(BJ)": {"core_hours": 2.88, "card_hours": 0.29}, "ωB97M-V": {"core_hours": 2.44, "card_hours": 0.19}, "searches, and other runs": {"core_hours": 690.92, "card_hours": 0.33}}}